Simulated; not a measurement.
{"fragment": "AlH(CH3)2", "formula": "AlC2H7", "covered_by": "PF3*, 3 in the cell, or 3.3 a nm²", "face": "CoAl(110)", "about": "Part of a network of reactions for the thermal atomic layer deposition of CoAl on itself. The slab was cut from the crystal at rev-vdW-DF2's lattice (a = 2.839 Å), and is 6.2 Å thick, with its lowest 50% of atoms held and Al and Co outermost. It's the face that NiAl and RhAl have lowest in rev-vdW-DF2, and its surface energy is 5% above that of CoAl's own lowest, (210), at the middle of the film's range of chemical potentials. In rev-vdW-DF2's tests of this slab with Cl, CO and an adatom, a finer k-mesh than the energies' moved an energy of adsorption by up to 0.02 eV (0.8%), a wider cell (where the site was the same) by 0.006 eV (0.3%), and more held layers by 0.04 eV (1.9%), where the percentages are of those energies' mean size. The clean slab has no moment in rev-vdW-DF2, but r²SCAN+rVV10 has a magnetic state that is 41 meV an atom lower, which isn't used.", "method": "Plane-wave PAW DFT in our DFT code. rev-vdW-DF2 made the structures and vibrations, from starts that learned potentials proposed, and r²SCAN+rVV10, optB88-vdW and RPBE are single points on those structures. optB88-vdW is close kin to rev-vdW-DF2, so their agreement shows little. RPBE has no dispersion, so it binds large fragments too weakly, to the slab and to each other. A star marks what is adsorbed. Energies are electronic, with no zero-point energy unless they say so. PET-MAD ran with D3 dispersion. The slab is Al32Co32, with its lowest 32 atoms held, in a cell of 0.91 nm² by 25 Å, with a dipole correction. Its k-mesh is 2×2 shifted for structures and 3×3 shifted for energies, which are extrapolated from a Gaussian smearing of 0.2 eV. Each energy had a search for lower electronic states. rev-vdW-DF2's also tested for a magnet, and the other methods have spin only where it found one. In a bond or a structure the slab's atoms are marked (s) and the layer's (l), and z is from the slab's highest atom under the layer alone. Atoms count as bonded within 1.22 times the sum of their covalent radii plus 0.1 Å, and hollows of different stacking aren't told apart. Wavenumbers are with the slab held still, so by the reduced mass the stretch of a bond to one of its atoms is too low, by up to about half where that atom is much the lighter. The layer is held still too, so the stretch of a heavy atom's bond to one of its light atoms can be several times too low. The layer's copies are spectators, and whatever the equation names is added to them. Every structure has that same count, which stay whole on the slab but are arranged anew, and its energy is taken against the layer alone, as its own search arranged it, which needn't be the lowest way. What is added can squeeze the spectators into the rest of a small cell, which can cost more than on a wide face at this coverage. Only a metal atom that is added, bare or in a complex, may bond to spectators, and not if one of its ligands is their like. Any other bond to one counts as another species, and so as another step. Whether such a layer would form, or last at a process's temperature, isn't tested here.", "the_layer_alone_in_rev-vdW-DF2": {"copies_by_their_bonds": {"P to 1 Co": 3}}, "known_errors": ["Against 9 binding energies of H, O and small molecules on Ru, Rh and Ir, derived from measurements, the mean absolute error was 0.33 eV (29% of the mean size) in rev-vdW-DF2, 0.49 (43%) in r²SCAN+rVV10, 0.33 (29%) in optB88-vdW and 0.29 (25%) in RPBE. In rev-vdW-DF2, all of them were too strong. RPBE's error is mostly that of NH₃ and two alkanes, which it binds too weakly or not at all. In rev-vdW-DF2, 7 differences between them of over 0.2 eV (0.61 on average) were 25% off, and 100% had the right sign. So rev-vdW-DF2 missed our pass mark (0.2 eV and 25%, with differences under 50% off and 85% right in sign). Trends between faces are barely tested. No measured case had a halogen, a precursor or a large ligand, or was on Mo or a compound.", "In all 26 whole reactions that were checked against tabulated enthalpies (of metal halides, carbonyls and RuO₄), all four methods put the way from the gaseous precursor to the film too far uphill, by a mean 1.6 to 1.9 eV a molecule (47% to 57% of the mean size). Their spread doesn't show this error, and how it's shared among the steps is unknown.", "That check is of clean faces. Among spectators only two values were checked, water's binding among O on Ru and CO's barrier to burning among O on Rh (with 0.44 of a layer, against the measured 0.5), and the mean absolute error was 0.18 eV (20% of the mean size) in rev-vdW-DF2, 0.33 (37%) in r²SCAN+rVV10, 0.18 (21%) in optB88-vdW and 0.27 (30%) in RPBE. These are too few for a pass.", "A lower arrangement may exist. A fragment that is no step's reactant has seldom had such a start.", "Of 161 random states and tops on covered faces, a search twice as long from another seed found one lower by over 0.1 eV for 29 (18%), by 1.12 eV at most, and only a higher one for 25. It found one for 1 of the 2 that had none.", "In 14 random cases with no spin in the narrower cells, VASP's r²SCAN+rVV10 gave the saddles' heights over their two ends within 0.008 eV of this program's on average (1.0% of their mean size), and 0.04 eV at worst."], "search": "The learned potential PET-MAD relaxed 56 starts, and then 48 changes to the lowest. The starts brought the free molecule down onto the layer or into a hole in it, or took its poses from the clean face, so a lower form may lie behind a barrier. Some were set aside, as it broke up (7 starts). Another learned potential relaxed the lowest again. DFT relaxed 6 of the proposed structures.", "reaction": "AlH(CH3)2(g) → AlH(CH3)2*", "its_energy_eV": {"covered": {"rev-vdW-DF2": -0.39, "r²SCAN+rVV10": -0.42, "optB88-vdW": -0.53, "RPBE": 0.15, "range": "0.68 eV, 183% of their mean size (0.14 eV without RPBE)", "signs": "differ, but only by RPBE's"}, "clean": {"rev-vdW-DF2": -2.56, "r²SCAN+rVV10": -2.85, "optB88-vdW": -2.49, "RPBE": -1.82}}, "entrance": "PET-MAD pressed the molecule through the layer onto the slab and lifted it off in several ways, and DFT relaxed only the highest point of the lowest one or two, with the height of its centre held and springs that keep its bonds from stretching far, which can raise it. A point whose layer then moved by over 0.8 Å is passed over, so the easiest way in may be lower. It lay 4.9 Å from the slab, and at -0.19 eV against the free molecule in rev-vdW-DF2. So no clear barrier over the gas was seen, but the potential may hide one further in.", "in_rev-vdW-DF2": {"bonded": "it lies clear of the slab", "bonded_on_the_clean_face": "Al to 2 Al and 2 Co; H to 1 Co", "bonds_to_the_slab_Å": "none, and the nearest contact is 2.98 Å", "own_bonds_Å": {"Al1–C2": 1.96, "Al1–C6": 1.97, "Al1–H10": 1.6}, "bader_charge_e": 0.03, "bader_charges_e": {"Al1": 2.24, "C2": -0.73, "C6": -0.72}, "work_function_eV": {"the_layer_alone": 5.49, "with_it": 5.5}, "wavenumbers_cm-1": "30 33 41 52 72 81 94 114 180 412 510 546 553 648 689 717 760 1141 1186 1385 1395 1402 1405 1849 2874 2930 2958 2992 2999 3016", "to_the_nearest_spectators_Å": ["Al1–F(l) 2.75", "Al1–F(l) 3.80", "Al1–F(l) 3.83"], "structure_Å": "Al1 0.00 0.00 4.89; C2 0.92 -1.48 5.78; H3 0.87 -1.37 6.87; H4 1.98 -1.57 5.50; H5 0.44 -2.44 5.54; C6 0.88 1.08 3.49; H7 0.61 2.15 3.54; H8 1.98 1.00 3.51; H9 0.55 0.72 2.50; H10 -1.47 0.42 5.35; F(l) -1.09 -1.55 2.90; F(l) 1.64 -2.72 2.81; F(l) -3.16 0.60 2.81"}, "notes": ["AlH(CH3)2* is bound differently on the clean face (Al to 2 Al and 2 Co; H to 1 Co), so the two faces' values are of unlike states."], "doubts": ["Some of these results are doubtful; see the notes after them."], "notes_on_the_results": {"doubts": ["AlH(CH3)2* has a pose 2.20 eV lower in rev-vdW-DF2 that counts as broken, though its Al–C distance is only 2.85 Å, so its energy depends on where a bond is taken to end.", "In rev-vdW-DF2 5 of 6 starts of AlH(CH3)2* didn't stay as they were. The lowest of those became AlH(CH3)* + CH3*, 2.20 eV below the given state, which may be short-lived.", "On PET-MAD 7 of 56 starts of AlH(CH3)2* broke up, so it may split where it reaches the slab, as most of those starts put it in a ready hole in the layer. Its state is only the lowest that stayed whole.", "In rev-vdW-DF2 1 of 3 starts of AlH(CH3)2* on the clean face didn't stay as they were. The lowest of those became Al(CH3)* + CH3* + H*, 0.41 eV below the given state, which may be short-lived.", "On PET-MAD 37 of 112 starts of AlH(CH3)2* on the clean face broke up, so it may split as it lands. Its state is only the lowest that stayed whole."]}, "run_times": ["a search for a fragment's layers with the learned potential PET-MAD (96 atoms): 2,030 s on 16 vCPUs (AMD EPYC).", "anneals by molecular dynamics, and relaxations with a learned potential, and not DFT (76 atoms): 91 s on one shared H100.", "relaxations with a learned potential, and not DFT, 2 runs (76 to 86 atoms): 1 to 2 s each on one shared H100.", "rev-vdW-DF2 relaxation of a slab in our DFT code, 10 runs (76 to 86 atoms): 34 to 581 s each on 16 vCPUs (AMD EPYC, Intel Xeon).", "rev-vdW-DF2 single point on a slab in our DFT code, with a search for lower electronic states, 7 runs (76 to 86 atoms): 16 to 1,277 s each on 16 vCPUs (AMD EPYC, Intel Xeon).", "a search for a fragment's poses with the learned potential PET-MAD (74 atoms): 850 s on 16 vCPUs (AMD EPYC).", "a search for a fragment's poses among spectators with the learned potential PET-MAD (86 atoms): 606 s on 16 vCPUs (Intel Xeon).", "r²SCAN+rVV10 single point on a slab in our DFT code, with a search for lower electronic states, 4 runs (76 to 86 atoms): 106 to 233 s each on 16 vCPUs (AMD EPYC, Intel Xeon).", "optB88-vdW single point on a slab in our DFT code, with a search for lower electronic states, 4 runs (76 to 86 atoms): 37 to 39 s each on 16 vCPUs (AMD EPYC).", "RPBE single point on a slab in our DFT code, with a search for lower electronic states, 4 runs (76 to 86 atoms): 25 to 54 s each on 16 vCPUs (AMD EPYC, Intel Xeon).", "rev-vdW-DF2 force constants of an adsorbate by finite differences in our DFT code, 2 runs (86 atoms): 275 to 531 s each on 16 vCPUs (AMD EPYC, Intel Xeon).", "rev-vdW-DF2 relaxation with a molecule's height held in our DFT code, with the learned potential PET-MAD choosing the steps, 2 runs (86 atoms): 52 to 68 s each on 16 vCPUs (AMD EPYC)."]}